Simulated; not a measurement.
{"formula": "CaBi2O6", "space_group": "P-31m", "property": "electric field gradients and quadrupole couplings", "method": {"name": "r²SCAN", "program": "dft", "known_error": "In our tests on 74 crystals, 83 quadrupole couplings of various elements lay typically 10% from the measured ones, and within 25% four times in five, though small ones can be far off."}, "notes": ["The gradients are for atoms at rest. Vzz is the tensor's principal value of largest size. A coupling is the size of eQVzz/h, for the isotope's tabulated quadrupole moment Q (Stone, IAEA, INDC(NDS)-0833, 2021, and for Bi arXiv:2503.19488). The gradients are calculated with harder PAW data than usual, which can change the gradients at elements other than Bi by about a tenth.", "Spin–orbit coupling is left out, which can move the gradients at and beside Bi. In our tests it moved some heavy elements' by next to nothing, and Bi's in Bi₂Se₃ by over half.", "The remaining notes are on the crystal's structure and ground state.", "The gap in r²SCAN is typically 20 to 30% too narrow, by our tests."], "caution": "The crystal's structure or ground state is in some doubt; see the notes after the results.", "values": {"sites": {"Ca": {"Vzz_1e21_V_per_m2": -0.03, "asymmetry": 0.0, "isotope": "43Ca", "quadrupole_coupling_size_MHz": 0.03, "highest_NQR_line_MHz": 0.006}, "Bi": {"Vzz_1e21_V_per_m2": 14.1, "asymmetry": 0.0, "Vzz_axis": "along c", "isotope": "209Bi", "quadrupole_coupling_size_MHz": 143, "highest_NQR_line_MHz": 23.9}, "O": {"Vzz_1e21_V_per_m2": -11.1, "asymmetry": 0.64, "isotope": "17O", "quadrupole_coupling_size_MHz": 6.9, "highest_NQR_line_MHz": 1.94}}}, "structure": {"cell": {"a": 5.534, "c": 5}, "sites": [["Ca", "1a", 0, 0, 0], ["Bi", "2d", "1/3", "2/3", 0.5], ["O", "6k", 0.36, 0, 0.2713]], "relaxed_in": "r²SCAN", "starting_structure": "a calculated one from the Open Quantum Materials Database"}, "ground_state": {"method": "r²SCAN", "program": "dft", "energy_above_hull_meV_per_atom": 28, "magnetic_order": "none"}, "notes_on_the_results": {"notes": ["By Löwdin's projections, Bi's p orbital along the axis of Vzz holds 0.54 electrons, and the two across it 0.57 each on average. These counts move charge from anions to cations, so they compare only between sites with like neighbours, and to about 0.03 electron. So small an imbalance says little about the gradient.", "The remaining notes are on the crystal's structure and ground state.", "Learned potentials relaxed some other structures of this formula and put them higher, and DFT didn't calculate them, so one may still be lower."]}, "run_times": {"this_property": ["r²SCAN single point with electric field gradients (9 atoms, 324 k-points, 800 eV cutoff): 17 s on 4 vCPUs (Intel Xeon).", "r²SCAN single point (9 atoms, 324 k-points): 14 s on 4 vCPUs (Intel Xeon).", "Together these used 2.1 vCPU-minutes."]}}